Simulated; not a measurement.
{"material": "amorphous Hf₀.₈Si₀.₂O₂ on SiGe", "family": "amorphous insulators on silicon, germanium and other cubic channels", "design": {"channel": "SiGe", "host": "Hf", "guest": "Si", "share": 0.2, "nitrogen": 0}, "what": "one cell of amorphous Hf₀.₈Si₀.₂O₂", "formula": "Hf28O70Si7", "method": "Quenched from the melt with the learned potential PET-MAD, which also gave the vibrations, and relaxed with its cell in r²SCAN (our DFT code). The gap with vibrations is from one snapshot, so its difference from the gap at rest is noisy. A gap is at Γ. It passes over one filled level for every 20 anions, and up to as many empty ones that are spread over fewer than ten atoms. The optical permittivity is from r²SCAN in VASP.", "check_against_measurements": {"summary": "This method failed its check, against internal photoemission from one group on 12 channels and photoemission from seven groups on silicon. Between channels, a change in the insulator's conduction edge over the channel's valence edge was 0.68 eV off (root mean square), where 0.5 was allowed and predicting no change gives 0.70. A change of insulator was 0.69 eV off for electrons, against 0.64, and 0.87 for holes, against 0.92. Without silica, both were about twice as far off as predicting no change. Against internal photoemission, the conduction edges of insulators other than silica lay 0.5 eV too low on silicon, on average, and 0.5 eV too high on germanium. Barriers for holes were 0.7 eV too high on average, and Al₂O₃'s and HfO₂'s on silicon 0.9 to 2.3 eV too high. Nine of the alloy channels weren't compared, SiGe among them. The channel's gap, which the barrier for electrons subtracts, is unchecked, as are the density, the permittivity and the bonds.", "properties": {}}, "caveats": ["By our own rule, a cell is partly crystallised if its cations' strongest Bragg peak is over half a perfect crystal's. Glassy ones have 0.15 to 0.4 of it, and some lie between.", "The hybrid's gaps of these glasses can miss those of real films by about 2 eV either way. Silica's is 9.9 eV against a measured 8.9 (Afanas'ev and Stesmans, 2000)."], "quench_ps": 14.1, "partly_crystallised": false, "density_g_cm3": 7.27, "optical_permittivity_zz": 3.498, "gap_ev": {"r2scan": 4.672, "hse06": 5.751, "dielectric_dependent_pbe0": 6.853, "dielectric_dependent_pbe0_with_vibrations": 6.481}, "cations": {"Hf": {"anions_around": 6.429, "median_bond_angstrom": 2.122}, "Si": {"anions_around": 4.143, "median_bond_angstrom": 1.64}}, "largest_force_left_ev_angstrom": 0.015, "structure_from_learned_potential": {"lattice_angstrom": [[11.337, 0.0, 0.0], [0.0, 11.337, 0.0], [0.0, 0.0, 11.337]], "sites_fractional": [["Hf", 0.4072, 0.0548, 0.6535], ["O", 0.9796, 0.2252, 0.0098], ["Hf", 0.592, 0.5476, 0.2876], ["Si", 0.384, 0.7438, 0.758], ["Hf", 0.7934, 0.8949, 0.8856], ["O", 0.9336, 0.3161, 0.4402], ["O", 0.4648, 0.9609, 0.4965], ["Hf", 0.9714, 0.8529, 0.1474], ["Si", 0.9497, 0.4449, 0.4993], ["O", 0.6994, 0.7207, 0.2791], ["Hf", 0.5095, 0.6719, 0.9735], ["O", 0.7473, 0.6084, 0.7296], ["O", 0.8247, 0.7096, 0.5247], ["O", 0.8184, 0.0664, 0.2924], ["O", 0.4452, 0.1051, 0.9837], ["O", 0.3128, 0.0128, 0.3409], ["O", 0.5679, 0.4603, 0.6432], ["Hf", 0.3513, 0.5051, 0.1172], ["O", 0.051, 0.4901, 0.589], ["O", 0.7923, 0.8693, 0.709], ["O", 0.8639, 0.5695, 0.9052], ["Hf", 0.6733, 0.5689, 0.564], ["O", 0.1144, 0.2156, 0.6063], ["Hf", 0.1811, 0.6195, 0.6388], ["Hf", 0.2044, 0.0612, 0.1995], ["O", 0.4196, 0.8606, 0.6815], ["Si", 0.0979, 0.0748, 0.6147], ["O", 0.6018, 0.3209, 0.8787], ["O", 0.6873, 0.7374, 0.9281], ["O", 0.884, 0.0444, 0.9244], ["O", 0.3091, 0.9192, 0.1202], ["O", 0.2665, 0.4663, 0.684], ["O", 0.8987, 0.8416, 0.313], ["O", 0.7308, 0.9154, 0.4734], ["Hf", 0.2423, 0.296, 0.7031], ["O", 0.6527, 0.9787, 0.9266], ["O", 0.7043, 0.2045, 0.0472], ["Hf", 0.4576, 0.7735, 0.5128], ["Hf", 0.2684, 0.7733, 0.2077], ["O", 0.0912, 0.5724, 0.9834], ["O", 0.5356, 0.62, 0.4398], ["O", 0.3999, 0.5322, 0.9475], ["Hf", 0.179, 0.8906, 0.4474], ["Hf", 0.5918, 0.1367, 0.8955], ["O", 0.3537, 0.6747, 0.6105], ["Hf", 0.3259, 0.9638, 0.9426], ["O", 0.0427, 0.0461, 0.7415], ["O", 0.7885, 0.4558, 0.11], ["Hf", 0.9221, 0.5303, 0.7375], ["O", 0.0266, 0.4503, 0.1482], ["O", 0.2141, 0.0998, 0.0197], ["O", 0.8031, 0.9282, 0.1187], ["O", 0.4096, 0.81, 0.9013], ["Si", 0.0752, 0.5927, 0.1288], ["Hf", 0.7231, 0.9132, 0.2933], ["O", 0.1275, 0.8864, 0.2754], ["O", 0.9959, 0.3989, 0.813], ["O", 0.2204, 0.9983, 0.5848], ["O", 0.2442, 0.7113, 0.7899], ["O", 0.8966, 0.2476, 0.2224], ["Hf", 0.8518, 0.1158, 0.0998], ["O", 0.1003, 0.1496, 0.306], ["O", 0.3213, 0.2008, 0.1849], ["O", 0.5539, 0.1004, 0.7323], ["Hf", 0.0618, 0.3758, 0.9712], ["Hf", 0.0946, 0.7421, 0.9038], ["O", 0.1301, 0.7445, 0.5201], ["O", 0.0267, 0.0181, 0.1102], ["O", 0.4969, 0.1576, 0.3666], ["O", 0.963, 0.5263, 0.3809], ["O", 0.3783, 0.3129, 0.8326], ["Hf", 0.6428, 0.3828, 0.0499], ["O", 0.8344, 0.4665, 0.5846], ["Hf", 0.4588, 0.288, 0.2584], ["Hf", 0.3202, 0.2434, 0.9895], ["O", 0.2304, 0.3883, 0.048], ["Hf", 0.8564, 0.6762, 0.3507], ["O", 0.9585, 0.6584, 0.1915], ["Hf", 0.9509, 0.149, 0.3796], ["O", 0.1548, 0.9106, 0.9094], ["O", 0.0203, 0.0249, 0.4996], ["O", 0.7429, 0.5171, 0.3774], ["Hf", 0.0617, 0.0829, 0.912], ["O", 0.204, 0.589, 0.201], ["O", 0.3589, 0.2145, 0.6066], ["Si", 0.4557, 0.0213, 0.3648], ["O", 0.4863, 0.6453, 0.7883], ["O", 0.4152, 0.4593, 0.2842], ["O", 0.3239, 0.7852, 0.3826], ["O", 0.3085, 0.0625, 0.7989], ["O", 0.4589, 0.3417, 0.0794], ["O", 0.9386, 0.8072, 0.9621], ["O", 0.1236, 0.7531, 0.0895], ["Hf", 0.8826, 0.414, 0.2449], ["O", 0.1622, 0.2506, 0.8713], ["O", 0.5473, 0.9452, 0.2842], ["Hf", 0.4912, 0.447, 0.7998], ["O", 0.6289, 0.526, 0.9129], ["O", 0.6217, 0.7512, 0.5936], ["O", 0.3935, 0.6896, 0.1175], ["Si", 0.7481, 0.8244, 0.5809], ["O", 0.621, 0.3639, 0.2415], ["O", 0.5607, 0.5556, 0.1149], ["Si", 0.7358, 0.614, 0.8727], ["O", 0.0365, 0.6634, 0.7479]]}, "structure_after_r2scan": {"lattice_angstrom": [[11.209, 0.034, -0.093], [0.034, 11.385, -0.174], [-0.093, -0.174, 11.305]], "sites_fractional": [["Hf", 0.3976, 0.0633, 0.6577], ["O", 0.9703, 0.2261, 0.0017], ["Hf", 0.5937, 0.55, 0.286], ["Si", 0.3897, 0.7485, 0.7587], ["Hf", 0.7896, 0.8853, 0.8884], ["O", 0.9308, 0.322, 0.4325], ["O", 0.4648, 0.968, 0.5018], ["Hf", 0.975, 0.8525, 0.147], ["Si", 0.9599, 0.4491, 0.4915], ["O", 0.6982, 0.7179, 0.2749], ["Hf", 0.5136, 0.6676, 0.9728], ["O", 0.7607, 0.6101, 0.735], ["O", 0.829, 0.7115, 0.5231], ["O", 0.8146, 0.0664, 0.2937], ["O", 0.4484, 0.1062, 0.9884], ["O", 0.31, 0.0178, 0.3471], ["O", 0.575, 0.4631, 0.6431], ["Hf", 0.3512, 0.5055, 0.1141], ["O", 0.0705, 0.4844, 0.5789], ["O", 0.7991, 0.8707, 0.7108], ["O", 0.8657, 0.5236, 0.9019], ["Hf", 0.6774, 0.5712, 0.5666], ["O", 0.0944, 0.2163, 0.6042], ["Hf", 0.1903, 0.6227, 0.6356], ["Hf", 0.2051, 0.0659, 0.2026], ["O", 0.4222, 0.8654, 0.685], ["Si", 0.0886, 0.0756, 0.6132], ["O", 0.5816, 0.3149, 0.8784], ["O", 0.7012, 0.72, 0.9389], ["O", 0.8795, 0.036, 0.9243], ["O", 0.3152, 0.9248, 0.126], ["O", 0.2907, 0.4744, 0.6892], ["O", 0.8978, 0.8413, 0.3122], ["O", 0.7278, 0.9119, 0.4737], ["Hf", 0.2181, 0.312, 0.7081], ["O", 0.6432, 0.9668, 0.92], ["O", 0.7035, 0.2034, 0.0413], ["Hf", 0.4624, 0.7811, 0.5149], ["Hf", 0.2718, 0.7784, 0.2056], ["O", 0.0879, 0.5735, 0.9885], ["O", 0.5408, 0.6247, 0.4403], ["O", 0.397, 0.5318, 0.9434], ["Hf", 0.1774, 0.8913, 0.4483], ["Hf", 0.5934, 0.1313, 0.8952], ["O", 0.3599, 0.6798, 0.608], ["Hf", 0.329, 0.9629, 0.9484], ["O", 0.0348, 0.0456, 0.7385], ["O", 0.7779, 0.461, 0.1153], ["Hf", 0.9357, 0.5257, 0.7354], ["O", 0.0179, 0.4449, 0.1484], ["O", 0.2121, 0.098, 0.0226], ["O", 0.8017, 0.9248, 0.1159], ["O", 0.4154, 0.8101, 0.9046], ["Si", 0.0706, 0.5797, 0.1332], ["Hf", 0.7228, 0.9139, 0.2925], ["O", 0.1257, 0.8883, 0.2766], ["O", 0.0479, 0.4087, 0.7959], ["O", 0.2153, 0.0022, 0.5879], ["O", 0.249, 0.7146, 0.7886], ["O", 0.8939, 0.2433, 0.2208], ["Hf", 0.8508, 0.112, 0.0985], ["O", 0.0989, 0.1524, 0.3112], ["O", 0.319, 0.2039, 0.1886], ["O", 0.5514, 0.1062, 0.7293], ["Hf", 0.0584, 0.3737, 0.9688], ["Hf", 0.101, 0.7433, 0.9069], ["O", 0.1335, 0.745, 0.5205], ["O", 0.0241, 0.0201, 0.1123], ["O", 0.4934, 0.1639, 0.3731], ["O", 0.9676, 0.5287, 0.3746], ["O", 0.3582, 0.3173, 0.8335], ["Hf", 0.6337, 0.3795, 0.0448], ["O", 0.8475, 0.4737, 0.5807], ["Hf", 0.4574, 0.2924, 0.2631], ["Hf", 0.3179, 0.2387, 0.9855], ["O", 0.2249, 0.3861, 0.0469], ["Hf", 0.8585, 0.6779, 0.3482], ["O", 0.9649, 0.6636, 0.1891], ["Hf", 0.9492, 0.1514, 0.3822], ["O", 0.1557, 0.9119, 0.9046], ["O", 0.0147, 0.0205, 0.4952], ["O", 0.7459, 0.5168, 0.3769], ["Hf", 0.0591, 0.0793, 0.9099], ["O", 0.2024, 0.5923, 0.1992], ["O", 0.3359, 0.2193, 0.6174], ["Si", 0.4546, 0.0274, 0.3709], ["O", 0.4883, 0.6452, 0.7879], ["O", 0.4149, 0.4648, 0.2844], ["O", 0.3266, 0.7907, 0.3841], ["O", 0.3112, 0.0621, 0.8087], ["O", 0.4531, 0.3411, 0.0822], ["O", 0.9404, 0.7994, 0.9602], ["O", 0.1345, 0.7703, 0.0838], ["Hf", 0.8706, 0.4084, 0.2477], ["O", 0.1546, 0.239, 0.8723], ["O", 0.5454, 0.9499, 0.2879], ["Hf", 0.472, 0.4477, 0.7879], ["O", 0.6265, 0.5179, 0.9068], ["O", 0.6264, 0.7524, 0.601], ["O", 0.3954, 0.69, 0.1165], ["Si", 0.7521, 0.8254, 0.5819], ["O", 0.622, 0.3621, 0.2427], ["O", 0.5542, 0.5488, 0.1119], ["Si", 0.7429, 0.5948, 0.8764], ["O", 0.04, 0.6618, 0.746]]}, "run_times": ["r²SCAN and HSE06 on the channel's crystal in our DFT code (8 atoms): 40 s on 16 vCPUs (AMD EPYC).", "melt, quench and vibrations of the glass with PET-MAD, 6 runs (105 atoms): 2,193 to 2,435 s each on 4 vCPUs (AMD EPYC).", "r²SCAN relaxation of the glass in our DFT code, 6 runs (105 atoms): 224 to 977 s each on 16 vCPUs (AMD EPYC, Intel Xeon).", "levels of the glass in our DFT code, once with HSE06 and twice with dielectric-dependent PBE0, 6 runs (105 atoms): 405 to 776 s each on 16 vCPUs (AMD EPYC, Intel Xeon).", "melt and quench of the insulator on the channel with PET-MAD, 10 runs (224 atoms): 517 to 1,326 s each on 16 vCPUs (AMD EPYC, Intel Xeon).", "r²SCAN relaxation of the stack in our DFT code, 10 runs (224 atoms): 191 to 578 s each on 16 vCPUs (AMD EPYC, Intel Xeon)."]}